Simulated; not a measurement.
{"formula": "K2CuU3S8", "space_group": "R3m", "property": "band gap", "method": {"name": "HSE06, without phonons or spin–orbit coupling", "program": "dft", "known_error": "We have no test on such magnets, and in our tests on four magnetic dioxides of actinides HSE06 missed the measured gap by 0.3 eV on average."}, "notes": ["HSE06 with spin–orbit coupling isn't set up here for magnets.", "Spin–orbit coupling, which is left out, splits a partly filled f shell, and may change this gap markedly.", "Coordinates of k are in the reciprocal axes of the conventional cell.", "The remaining notes are on the crystal's structure and ground state.", "A partly filled 5f shell has several states in r²SCAN, and a calculation can end in one that is up to 0.1 eV per atom above the lowest, with another gap and another ranking of the magnetic orders.", "The ground state's moments on uranium are the spins alone, without the orbital moments that spin–orbit coupling brings. The real moments on uranium, and their order, may be quite different, or they may vanish.", "r²SCAN puts the filled 5f levels of uranium too high and the empty ones too low, which can close a gap, and then makes its magnetic order unreliable.", "The ground state's two gaps alone don't show whether spin–orbit coupling has inverted the bands.", "r²SCAN+rVV10 can give a metal moments that are too large, or that the real one lacks, and can choose the wrong order."], "caution": "The crystal's structure or ground state is in some doubt; see the notes after the results.", "values": {"band_gap_eV": 0.26, "gap_type": "direct", "valence_top_at": "zone-boundary point k = (0, 0.5, 1)", "conduction_bottom_at": "zone-boundary point k = (0, 0.5, 1)", "least_direct_gap_eV": 0.26, "band_gap_with_spin_orbit_eV": null}, "structure": {"cell": {"a": 7.948, "c": 22.865}, "sites": [["K", "3a", 0, 0, 0], ["K", "3a", 0, 0, 0.3637], ["Cu", "3a", 0, 0, 0.5575], ["U", "9b", 0.1666, 0.8334, 0.8344], ["S", "3a", 0, 0, 0.2309], ["S", "3a", 0, 0, 0.7718], ["S", "9b", 0.1519, 0.8481, 0.1049], ["S", "9b", 0.1662, 0.8338, 0.5639]], "relaxed_in": "r²SCAN+rVV10", "starting_structure": "a calculated one from the Alexandria database"}, "ground_state": {"method": "r²SCAN+rVV10", "program": "dft", "energy_above_hull_meV_per_atom": 115, "band_gap_eV": 0.0, "band_gap_with_spin_orbit_eV": 0.07, "magnetic_order": "ferromagnetic", "kind_of_order_is_decided_in_this_method": false}, "notes_on_the_results": {"notes": ["Both edges belong to the majority spin.", "The conduction bands are as low at the zone-boundary point k = (0.5, 0, 0.5), to within 0.01 eV.", "The remaining notes are on the crystal's structure and ground state.", "The magnetic order is undecided, since an order that lay near or below parallel spins in rougher runs has no final run on this structure.", "A distortion to a lower symmetry strains the crystal by up to 0.4% and shifts atoms by up to 0.03 Å, which is averaged out in the structure that is given.", "The ground state's bands, in r²SCAN+rVV10, touch or overlap only slightly, and that functional can close a real gap."]}, "run_times": {"this_property": ["HSE06 single point with band energies, 2 runs (14 atoms, 36 k-points, spin-polarised): 21 min (bands at 8 k-points) and 29 min (bands at 6 k-points) on 16 vCPUs (Intel Xeon).", "HSE06 single point with band energies (14 atoms, 36 k-points, bands at 6 k-points, spin-polarised): 15 min on 32 vCPUs (AMD EPYC).", "PBEsol+U single point, 2 runs (14 atoms, 9 k-points, spin-polarised): 16 to 84 s each on 4 vCPUs (AMD EPYC).", "PBEsol+U search for the lowest filling of the orbitals (14 atoms, 9 k-points, spin-polarised, light settings): 2.1 min on 4 vCPUs (AMD EPYC).", "Together these used 22 vCPU-hours."]}}